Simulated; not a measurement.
{"formula": "K2CrI4", "space_group": "I4/mmm", "property": "optical response and colour of a metal", "method": {"name": "r²SCAN+U+rVV10 (U = 1 eV on Cr)", "program": "dft", "known_error": "In our tests on 21 metals, its reflectance near 633 nm missed the measured one by 4 percentage points in the median, but by 19 to 28 in copper, TiN and AuAl₂, and in an earlier test by 38 in VN."}, "notes": ["The spectrum is that of independent particles, without local fields or spin–orbit coupling. The free electrons' damping isn't calculated, but taken as 0.1 eV. The transitions between bands are smeared by 0.1 eV, and their lifetimes, which would smooth peaks and dips, are left out.", "A reflectance is a flat surface's at normal incidence, and the colour is that of its mirror reflection in daylight. They and ε are means over polarisations. The film is free-standing and has that mean ε, and the sunlight is AM1.5G. The sphere is far smaller than the wavelength, and a value for a range is a mean over photon energy.", "These are the figures of the magnetic order that is given, and can change much with that order. The plasma energy and colour can be far off if the moments are false.", "The lowest plasmon is taken as the first energy at which ε₁ rises through zero with an ε₂ under 2, or under 5 if that zero is sharp. The strongest peak of energy loss can lie far higher.", "The remaining notes are on the crystal's structure and ground state.", "r²SCAN+U+rVV10 can choose the wrong magnetic order, or give one to a crystal that really has none."], "caution": "The crystal's structure or ground state is in some doubt; see the notes after the results.", "values": {"unscreened_plasma_energy_of_free_electrons_eV": 1.7, "least_unscreened_plasma_energy_over_polarisations_eV": 0.27, "polarisation_of_plasmon_and_onset": "across c", "lowest_plasmon_eV": 1.23, "interband_onset_eV": null, "width_of_clear_window_above_plasmon_eV": 3.43, "reflectance_percent": {"450 nm": 10, "550 nm": 9, "633 nm": 8, "650 nm": 8}, "permittivity_at_633_nm": {"ε1": 3.3, "ε2": 0.34}, "interband_ε2": {"0.5 eV": 3.4, "0.75 eV": 1.9, "1 eV": 0.52, "1.25 eV": 0.21, "1.5 eV": 0.09, "2 eV": 0.34, "3 eV": 0.36, "5 eV": 3.5}, "colour_CIELAB": {"L*": 36, "a*": -1, "b*": -3, "C*": 3}, "sunlight_absorbed_by_an_opaque_piece_percent": 83, "daylight_through_a_10_nm_film_percent": 93, "width_of_hyperbolic_range_eV": 0.82, "absorption_of_a_small_sphere_in_water_um2_per_um3": {"400 to 700 nm": 2.1, "700 to 1350 nm": 6.8}, "mean_interband_ε2_from_800_to_2500_nm": 1.0}, "structure": {"cell": {"a": 5.689, "c": 17.152}, "sites": [["K", "4e", 0, 0, 0.3653], ["Cr", "2a", 0, 0, 0], ["I", "4c", 0, 0.5, 0], ["I", "4e", 0, 0, 0.1642]], "relaxed_in": "r²SCAN+U+rVV10 (U = 1 eV on Cr)", "starting_structure": "a calculated one from the Alexandria database"}, "ground_state": {"method": "r²SCAN+U+rVV10", "program": "dft", "energy_above_hull_meV_per_atom": 59, "magnetic_order": "ferromagnetic", "kind_of_order_is_decided_in_this_method": false}, "notes_on_the_results": {"notes": ["The free electrons' plasma energy is 1.70 eV (2.1 across c and 0.3 along c). The plasmon is given for light polarised across c, where the crystal conducts best. With the transitions between bands, the lowest plasmon lies at 1.23 eV, where that polarisation's ε₁ rises through zero and ε₂, with the free electrons' part, is 0.56. By axis, the lowest plasmons are: 1.23 eV across c and none under 8 eV along c.", "Up to 8 eV, the mean ε₂ of the transitions between bands has 5 peaks, of which the lowest in energy and the most prominent are 3.4 at 0.5 eV, 1.5 at 3.7 eV, 3.7 at 5.1 eV and 6.5 at 7.5 eV. For light polarised across c, the ε₂ of the transitions between bands is already over 1 at 0.3 eV, the lowest energy that is looked at, so no onset is given. But it falls under 1 higher up. Counting only energies below 5 eV, it stays there longest from 0.95 eV, and that stretch ends at 4.66 eV. It stays under 1 from the plasmon up to 4.66 eV, which is a clear window of 3.43 eV.", "At 633 nm, depending on the polarisation, it reflects 5% across c and 15% along c, a contrast of 9 points by the unrounded values.", "Between 0.5 and 5 eV, a small sphere of it in water absorbs with its most prominent peak at 0.92 eV, where its cross-section for each volume is 37 μm² per μm³ and ε is −3.1 + 1.7i for the polarisation that absorbs most. The sphere's plasmon needs ε₁ near −3.5 and a small ε₂.", "From 0.3 eV, the lowest energy that is looked at, to 1.12 eV the crystal is hyperbolic: ε₁ is negative for one polarisation and positive for another, and in both larger in size than ε₂. The loss matters least at 0.30 eV, where ε is −35 + 17i across c and 3.4 + 0.25i along c. Its upper end is set by the negative ε₁, and just beyond it ε is −0.75 + 0.75i across c.", "The remaining notes are on the crystal's structure and ground state.", "The magnetic order is undecided, since the lowest states are too close to rank with confidence.", "The Cr ions lie on a symmetry axis and, by a rough count from the net moment, may have their d level partly filled, and no run started from a Jahn–Teller distortion that alternates from ion to ion. So r²SCAN+U+rVV10 could have missed a gap that needs such a distortion, or an order of the orbitals or charges.", "The crystal comes out as a metal with its U, which suits insulators: a U favours moments, and an order of charges or orbitals that would open a gap can be missed."]}, "run_times": {"this_property": ["r²SCAN+U+rVV10 single point with independent-particle optics (7 atoms, 288 k-points, 144-point k-mesh for the optics, 131 bands, k·p interpolation between the k-points, spin-polarised): 52 s on 16 vCPUs (Intel Xeon)."]}}